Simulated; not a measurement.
{"formula": "C5H3Ag2N3O5", "space_group": "P2_1/c", "property": "electric field gradients and quadrupole couplings", "method": {"name": "r²SCAN+rVV10", "program": "dft", "known_error": "In our tests on 74 crystals, 83 quadrupole couplings of various elements lay typically 10% from the measured ones, and within 25% four times in five, though small ones can be far off."}, "notes": ["The gradients are for atoms at rest. Vzz is the tensor's principal value of largest size. A coupling is the size of eQVzz/h, for the isotope's tabulated quadrupole moment Q (Stone, IAEA, INDC(NDS)-0833, 2021). A site's number counts its element's sites in the structure's order.", "Our tests had no ²H, and no ¹⁴N in a molecule. Where water or a CH₃, NH₃ or NH₄ group turns, a measured coupling is an average, and can be far smaller.", "The remaining notes are on the crystal's structure and ground state.", "r²SCAN+rVV10 puts Cu's and Ag's filled d levels too high, so such a compound's gap is typically 0.6 to 1.1 eV too narrow, and can close."], "caution": "Some of these results are doubtful; see the notes after them.", "structure": {"cell": {"a": 9.006, "b": 5.807, "c": 14.67, "beta": 93.72}, "sites": [["Ag", "4e", 0.1385, 0.1675, 0.1861], ["Ag", "4e", 0.2558, 0.4959, 0.3196], ["C", "4e", 0.0152, 0.6702, 0.1325], ["C", "4e", 0.134, 0.612, 0.0686], ["C", "4e", 0.1688, 0.7278, 0.503], ["C", "4e", 0.3037, 0.1352, 0.5134], ["C", "4e", 0.3314, 0.5222, 0.9447], ["O", "4e", 0.0198, 0.0239, 0.3101], ["O", "4e", 0.0416, 0.1322, 0.8786], ["O", "4e", 0.3051, 0.6517, 0.7282], ["O", "4e", 0.457, 0.1291, 0.738], ["O", "4e", 0.4574, 0.6067, 0.6202], ["N", "4e", 0.2033, 0.0919, 0.5744], ["N", "4e", 0.2646, 0.7271, 0.9401], ["N", "4e", 0.4352, 0.6293, 0.7024], ["H", "4e", 0.1153, 0.5613, 0.5002], ["H", "4e", 0.3625, 0.2019, 0.0191], ["H", "4e", 0.4084, 0.0171, 0.393]], "relaxed_in": "r²SCAN+rVV10", "starting_structure": "a measured one from the Crystallography Open Database"}, "values": {"sites": {"Ag1": {"Vzz_1e21_V_per_m2": 12.2, "asymmetry": 0.92}, "Ag2": {"Vzz_1e21_V_per_m2": 10.4, "asymmetry": 0.27}, "C1": {"Vzz_1e21_V_per_m2": 3.4, "asymmetry": 0.22}, "C2": {"Vzz_1e21_V_per_m2": 2.38, "asymmetry": 0.79}, "C3": {"Vzz_1e21_V_per_m2": 3.54, "asymmetry": 0.67}, "C4": {"Vzz_1e21_V_per_m2": 3.1, "asymmetry": 0.85}, "C5": {"Vzz_1e21_V_per_m2": 3.47, "asymmetry": 0.67}, "O1": {"Vzz_1e21_V_per_m2": -10.8, "asymmetry": 0.6, "isotope": "17O", "quadrupole_coupling_size_MHz": 6.66, "highest_NQR_line_MHz": 1.88}, "O2": {"Vzz_1e21_V_per_m2": -12.4, "asymmetry": 0.62, "isotope": "17O", "quadrupole_coupling_size_MHz": 7.68, "highest_NQR_line_MHz": 2.16}, "O3": {"Vzz_1e21_V_per_m2": 21.8, "asymmetry": 0.88, "isotope": "17O", "quadrupole_coupling_size_MHz": 13.5, "highest_NQR_line_MHz": 3.64}, "O4": {"Vzz_1e21_V_per_m2": 21.4, "asymmetry": 0.65, "isotope": "17O", "quadrupole_coupling_size_MHz": 13.2, "highest_NQR_line_MHz": 3.71}, "O5": {"Vzz_1e21_V_per_m2": 20.9, "asymmetry": 0.91, "isotope": "17O", "quadrupole_coupling_size_MHz": 12.9, "highest_NQR_line_MHz": 3.47}, "N1": {"Vzz_1e21_V_per_m2": -7.81, "asymmetry": 0.44, "Vzz_axis": "at 59° to its shortest bond (to C)", "isotope": "14N", "quadrupole_coupling_size_MHz": 3.86, "highest_NQR_line_MHz": 3.32}, "N2": {"Vzz_1e21_V_per_m2": -8.83, "asymmetry": 0.49, "Vzz_axis": "at 58° to its shortest bond (to C)", "isotope": "14N", "quadrupole_coupling_size_MHz": 4.36, "highest_NQR_line_MHz": 3.81}, "N3": {"Vzz_1e21_V_per_m2": -0.76, "asymmetry": 0.49, "Vzz_axis": "at 88° to its shortest bond (to O)", "isotope": "14N", "quadrupole_coupling_size_MHz": 0.377, "highest_NQR_line_MHz": 0.329}, "H1": {"Vzz_1e21_V_per_m2": 2.78, "asymmetry": 0.05, "isotope": "2H", "quadrupole_coupling_size_MHz": 0.192, "highest_NQR_line_MHz": 0.147}, "H2": {"Vzz_1e21_V_per_m2": 2.71, "asymmetry": 0.07, "isotope": "2H", "quadrupole_coupling_size_MHz": 0.187, "highest_NQR_line_MHz": 0.144}, "H3": {"Vzz_1e21_V_per_m2": 2.73, "asymmetry": 0.04, "isotope": "2H", "quadrupole_coupling_size_MHz": 0.189, "highest_NQR_line_MHz": 0.144}}}, "ground_state": {"method": "r²SCAN+rVV10", "program": "dft", "energy_above_hull_meV_per_atom": 451, "magnetic_order": "none"}, "notes_on_the_results": {"notes": ["By Löwdin's projections, N1's p orbital along the axis of Vzz holds 1.57 electrons, and the two across it 1.16 each on average; N2's p orbital along the axis of Vzz holds 1.59 electrons, and the two across it 1.14 each on average; N3's p orbital along the axis of Vzz holds 1.16 electrons, and the two across it 0.98 each on average. These counts move charge from anions to cations, so they compare only between sites with like neighbours, and to about 0.03 electron. In our tests such counts followed large changes of a gradient, but not always those of about 10%.", "Where the asymmetry is near 1, Vzz's sign and axis say little.", "The remaining notes are on the crystal's structure and ground state.", "Its volume ends 5% smaller than in the measured structure from which it began."]}, "run_times": {"this_property": ["r²SCAN+rVV10 single point with electric field gradients (72 atoms, 60 k-points): 24 s on 16 vCPUs (AMD EPYC).", "r²SCAN+rVV10 single point (72 atoms, 60 k-points): 37 s on 16 vCPUs (AMD EPYC).", "Together these used 16 vCPU-minutes."]}}